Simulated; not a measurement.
{"formula": "Fe5Ir6Ga", "space_group": "Cmmm", "property": "Bader charges", "method": {"name": "r²SCAN, with Bader's analysis of the density", "program": "our DFT code", "known_error": "In our tests on over 100 crystals, our DFT code's and VASP's mean charges of an element differed by 0.01 e in the median, and by about 0.3 e at most, in perchlorates, where our DFT code's match a calculation with all the electrons."}, "notes": ["A Bader charge is not an oxidation state: in a salt it's usually smaller, and in an alloy it also counts how the atoms share the space.", "Our own script averages the atoms' charges, and gives any maximum of the density on a bond between two like atoms of a non-metal or metalloid to those atoms.", "Electrons between the atoms, as in an electride, count as an atom's unless the density has a maximum there.", "The values leave out spin–orbit coupling.", "The remaining notes are on the crystal's structure and ground state.", "r²SCAN puts the magnetic metals Cr, Fe and Co too low in energy beside many of their compounds, so one that has been made can seem unstable, most of all where that element is among its competing phases.", "r²SCAN can give a metal moments that are too large, or that the real one lacks, and can choose the wrong order."], "caution": "The crystal's structure or ground state is in some doubt; see the notes after the results.", "structure": {"cell": {"a": 4.235, "b": 12.704, "c": 6.009}, "sites": [["Fe", "2a", 0, 0, 0], ["Fe", "4i", 0, 0.334, 0], ["Fe", "4j", 0, 0.3309, 0.5], ["Ir", "4l", 0, 0.5, 0.2508], ["Ir", "8n", 0, 0.1662, 0.2495], ["Ga", "2d", 0, 0, 0.5]], "relaxed_in": "r²SCAN", "starting_structure": "a calculated one from the Alexandria database"}, "values": {"mean_charges_e": {"Fe": 0.85, "Ir": -0.85, "Ga": 0.82}, "mean_basin_volumes_Å3": {"Fe": 9.2, "Ir": 17.7, "Ga": 9.7}}, "ground_state": {"method": "r²SCAN", "program": "our DFT code", "energy_above_hull_meV_per_atom": 3, "magnetic_order": "antiferromagnetic"}, "notes_on_the_results": {"notes": ["The remaining notes are on the crystal's structure and ground state.", "The crystal's relaxation moved far from the starting structure.", "The crystal's relaxation began in space group P2/m with 12 atoms in the primitive cell, and ended within 0.03 Å of the higher symmetry of space group Cmmm."]}, "run_times": {"this_property": ["Our DFT code, r²SCAN single point with Bader charges (24 atoms, 270 k-points, spin-polarised): 2.9 min on 16 vCPUs (Intel Xeon)."]}}